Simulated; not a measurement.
{"material": "amorphous SiO₂/largely crystalline HfO₂ with an oxide layer of 75% Yb and 25% Ba", "family": "dipole layers between amorphous silica and largely crystalline hafnia", "design": {"dopant": "Ba", "codopant": "Yb", "share": 75}, "added_cations_1e14_per_cm2": {"Ba": 1.81, "Yb": 5.44}, "method": "Learned potentials made this structure. NEP89 quenched the two films, and PET-MAD relaxed them, and then, with every mass set to 25 u, melted the middle of the stack at 5000 K, held it at 3200 K for 4.5 ps, cooled it to 1400 K in 9 ps and then to 100 K, and relaxed it. r²SCAN in VASP at 420 eV (PAW, Γ point, dipole correction) then relaxed it for up to 12 steps, towards 0.12 eV/Å. Atoms tagged 0 stayed where the potentials put them, and those tagged 2 moved as one body. A threshold shift is the vacuum step of a blank, which is the same stack with a layer of HfO₂, less this stack's. The learned potential is poor for open 4f shells, so it melted Lu in place of Yb, and only the DFT relaxation tells the two apart. There Yb is trivalent, with its 4f electrons held in the core, so their levels are left out of the gap. Our DFT code has no PAW file of Eu, Gd or Yb with 4f in the core, so VASP calculated these cells. The undoped ones are our DFT code's.", "check_against_measurements": "This method missed its check: for six elements, differences between mean shifts were 0.32 V off, where 0.25 was allowed and predicting no change gives 0.44. That supports a large change's direction, and not its size. The other quantities are unchecked. No measured shift was compared for Ba. No measured shift was compared for Yb.", "limits": "There is no silicon channel, gate metal or fixed charge, and the layer was put at the interface by hand. The potentials have no explicit long-range electrostatics. PET-MAD's energies favour large dipoles more than r²SCAN's do, so it probably exaggerates differences between layers. The slab's free faces can set its gap. The melt's height is fixed by an assumed volume for each oxide, which the added thickness mostly repeats.", "note": "This is one small glass. Its step scatters from glass to glass by 0.6 to 1.2 V, depending on the layer, so only the mean of many is a prediction. A state's shares are of its weight inside VASP's PAW spheres, and another division would give other shares.", "zero_of_the_shifts": "The blank only adds HfO₂ to HfO₂, which should shift nothing, yet its vacuum step lies 0.26 ± 0.05 V from that of the stack with no layer, for an unknown cause. So the zero of these shifts is unsure by about that much, and those from the blank were mostly more negative than the measured ones.", "threshold_shift_of_all_cells_V": {"mean": -0.688, "standard_error": 0.084, "cells": 128, "mean_from_the_stack_with_no_layer": -0.423}, "r2SCAN": {"vacuum_step_hafnia_less_silica_eV": -1.82, "slab_gap_eV": 3.777, "highest_filled_state_shares": {"O": 0.97, "Si": 0.0, "Hf": 0.0, "Yb": 0.0, "Ba": 0.03}, "lowest_empty_state_shares": {"O": 0.14, "Si": 0.0, "Hf": 0.85, "Yb": 0.0, "Ba": 0.0}, "threshold_shift_V": 0.249, "largest_force_left_eV_per_angstrom": 0.342, "dopants": {"Ba": {"effective_coordination_number": 5.56, "oxygen_bond_angstrom": 2.748, "share_of_its_oxygens_on_Si": 0.5, "share_of_its_oxygens_on_Hf": 0.58}, "Yb": {"effective_coordination_number": 5.18, "oxygen_bond_angstrom": 2.189, "share_of_its_oxygens_on_Si": 0.27, "share_of_its_oxygens_on_Hf": 0.73}}, "Si_O_Si_bridges": 42, "oxygens_on_one_Si": 12, "O_O_bonds": 0}, "structure_from_the_learned_potentials": {"cell_angstrom": [10.5, 10.5, 29.0], "elements": "O Si Si O O Si Si O O Si O O O O O O Si Si O O O O O Si O O O O O Si O O Si Si Si O O O O O Si O Si O O Si O Si O O O O O O Si Si Si O Si O Si O O O O O Si Si Si O O O O O O O Hf O O Hf Hf O Hf O Hf O O Hf O O O Hf O O Hf O Hf O O Hf O O O O Hf O O O Hf Hf O O O Hf O Hf O Hf O O O Hf O Hf O Hf O O O Hf O O Hf O O Hf O Hf O O O Hf O O Yb O O Yb Yb O O O Ba O O O O Yb Yb Ba O Yb O", "tags": "0111011010010010000011001111000001011000110100110100011000110100110110001221211212112121121222211112112222122112222121112112211212111221221121221111111111111111111", "positions_angstrom": [[3.617, 1.126, 7.294], [2.623, 2.134, 11.41], [10.238, 1.092, 11.67], [7.475, 0.815, 9.801], [2.63, 7.328, 5.467], [9.903, 6.682, 12.037], [3.141, 4.871, 12.271], [6.095, 4.151, 5.704], [6.546, 7.834, 15.262], [1.507, 3.139, 6.09], [9.418, 0.23, 5.921], [1.329, 7.926, 9.634], [2.141, 4.634, 5.851], [0.182, 6.115, 5.913], [5.891, 3.338, 10.218], [10.441, 2.784, 5.757], [6.279, 2.517, 5.894], [1.749, 6.162, 6.243], [7.219, 9.412, 6.772], [8.988, 1.961, 7.844], [3.608, 1.545, 12.562], [2.665, 3.76, 11.221], [2.459, 2.173, 5.193], [8.832, 9.543, 6.873], [7.474, 10.092, 16.157], [4.595, 8.266, 11.022], [9.36, 7.68, 10.828], [2.338, 8.968, 12.247], [9.32, 8.074, 6.477], [2.61, 7.685, 8.562], [4.846, 8.746, 6.234], [6.202, 2.205, 7.493], [6.778, 5.261, 6.694], [7.57, 8.519, 16.332], [9.443, 6.507, 6.849], [10.08, 1.235, 10.085], [7.19, 4.17, 12.237], [1.699, 2.822, 7.685], [9.465, 6.393, 8.48], [7.808, 2.2, 5.442], [0.886, 9.161, 12.98], [5.996, 6.076, 10.484], [3.26, 8.761, 6.01], [0.212, 7.652, 13.153], [5.09, 1.649, 5.177], [9.194, 1.832, 6.219], [2.902, 1.638, 9.845], [3.474, 7.828, 12.143], [9.324, 9.931, 8.372], [0.272, 5.822, 10.908], [3.969, 6.852, 8.876], [2.619, 8.9, 7.488], [6.53, 4.688, 8.194], [1.146, 1.815, 12.021], [6.016, 4.624, 11.282], [3.077, 2.262, 8.321], [6.088, 8.315, 7.14], [6.265, 6.781, 6.65], [10.427, 6.981, 9.737], [2.881, 6.384, 11.732], [3.602, 1.123, 5.663], [4.773, 4.717, 12.356], [8.343, 5.433, 6.35], [1.749, 6.509, 7.85], [9.027, 1.728, 12.514], [10.394, 10.024, 12.075], [5.746, 3.326, 8.571], [8.872, 0.863, 9.064], [5.226, 7.345, 9.815], [5.972, 8.356, 8.772], [3.092, 10.142, 5.16], [4.138, 3.494, 8.421], [6.56, 4.461, 18.098], [0.422, 7.917, 21.816], [0.471, 9.669, 23.771], [3.464, 4.545, 16.436], [1.836, 9.667, 22.296], [3.003, 9.558, 16.176], [0.153, 9.862, 18.28], [7.085, 2.66, 22.315], [7.971, 6.116, 18.323], [5.674, 0.915, 21.826], [3.187, 2.843, 17.716], [1.727, 2.705, 20.217], [9.677, 4.411, 23.407], [9.23, 7.425, 19.148], [8.529, 9.664, 23.837], [5.456, 4.244, 19.724], [8.211, 5.583, 16.437], [8.197, 4.41, 22.028], [3.73, 4.739, 18.964], [7.085, 6.161, 22.314], [3.272, 9.665, 23.831], [8.531, 6.164, 23.836], [1.836, 2.666, 22.294], [6.945, 9.697, 20.255], [0.467, 7.973, 19.654], [4.986, 9.92, 18.73], [9.984, 2.29, 19.039], [7.088, 9.662, 22.31], [3.977, 7.512, 19.1], [1.738, 9.602, 20.226], [5.715, 2.66, 23.787], [5.67, 4.41, 21.828], [1.835, 6.167, 22.296], [2.951, 7.917, 22.012], [1.344, 6.124, 20.05], [8.2, 7.912, 22.023], [9.675, 7.913, 23.406], [0.535, 4.235, 19.611], [4.579, 2.396, 19.265], [5.671, 7.906, 21.828], [8.53, 2.66, 23.84], [9.677, 0.914, 23.405], [5.716, 6.159, 23.787], [2.886, 6.141, 17.734], [0.42, 4.416, 21.815], [0.792, 0.904, 19.529], [6.872, 1.396, 17.886], [10.184, 4.112, 14.905], [0.472, 2.666, 23.772], [6.272, 1.168, 15.923], [7.008, 2.722, 20.181], [4.418, 4.414, 23.409], [5.715, 9.663, 23.778], [1.604, 4.29, 15.446], [2.332, 1.052, 18.287], [2.954, 0.915, 22.01], [1.615, 7.788, 17.978], [4.419, 7.913, 23.409], [6.595, 6.21, 20.028], [6.948, 7.936, 17.803], [5.784, 8.118, 19.585], [2.95, 4.419, 22.013], [0.471, 6.164, 23.773], [5.966, 0.924, 19.613], [0.425, 0.92, 21.815], [4.42, 0.913, 23.407], [9.151, 8.136, 16.089], [5.097, 10.474, 14.687], [8.202, 0.913, 22.02], [4.616, 8.52, 15.272], [3.273, 2.666, 23.823], [3.273, 6.167, 23.828], [3.03, 9.468, 18.347], [1.423, 4.268, 17.811], [9.159, 4.73, 19.143], [8.643, 3.463, 13.563], [8.167, 2.973, 18.342], [2.533, 4.62, 13.727], [1.134, 9.85, 14.424], [7.159, 2.607, 14.916], [6.301, 1.065, 11.823], [1.171, 6.307, 15.931], [1.985, 2.357, 15.859], [4.166, 7.04, 16.499], [4.476, 1.953, 16.386], [3.024, 0.893, 14.752], [9.689, 6.228, 15.111], [5.681, 5.045, 15.269], [9.071, 5.786, 13.069], [0.648, 8.927, 16.386], [4.166, 7.683, 13.588]]}, "structure_after_r2SCAN": {"cell_angstrom": [10.5, 10.5, 29.0], "elements": "O Si Si O O Si Si O O Si O O O O O O Si Si O O O O O Si O O O O O Si O O Si Si Si O O O O O Si O Si O O Si O Si O O O O O O Si Si Si O Si O Si O O O O O Si Si Si O O O O O O O Hf O O Hf Hf O Hf O Hf O O Hf O O O Hf O O Hf O Hf O O Hf O O O O Hf O O O Hf Hf O O O Hf O Hf O Hf O O O Hf O Hf O Hf O O O Hf O O Hf O O Hf O Hf O O O Hf O O Yb O O Yb Yb O O O Ba O O O O Yb Yb Ba O Yb O", "tags": "0111011010010010000011001111000001011000110100110100011000110100110110001221211212112121121222211112112222122112222121112112211212111221221121221111111111111111111", "positions_angstrom": [[3.617, 1.126, 7.294], [2.731, 2.268, 11.39], [10.35, 1.23, 11.621], [7.518, 0.818, 9.805], [2.63, 7.328, 5.467], [9.958, 6.866, 11.959], [3.38, 4.976, 12.246], [6.095, 4.151, 5.704], [6.958, 8.216, 15.042], [1.507, 3.139, 6.09], [9.418, 0.23, 5.921], [1.334, 7.974, 9.601], [2.141, 4.634, 5.851], [0.182, 6.115, 5.913], [5.942, 3.343, 10.21], [10.441, 2.784, 5.757], [6.279, 2.517, 5.894], [1.749, 6.162, 6.243], [7.219, 9.412, 6.772], [8.988, 1.961, 7.844], [3.723, 1.722, 12.56], [2.846, 3.889, 11.196], [2.459, 2.173, 5.193], [8.832, 9.543, 6.873], [7.869, 10.467, 15.957], [4.743, 8.33, 10.975], [9.392, 7.81, 10.74], [2.479, 9.066, 12.082], [9.32, 8.074, 6.477], [2.61, 7.685, 8.562], [4.846, 8.746, 6.234], [6.202, 2.205, 7.493], [6.778, 5.261, 6.694], [8.006, 8.895, 16.099], [9.443, 6.507, 6.849], [10.134, 1.301, 10.04], [7.439, 4.221, 12.096], [1.699, 2.822, 7.685], [9.465, 6.393, 8.48], [7.808, 2.2, 5.442], [1.08, 9.311, 12.88], [6.084, 6.088, 10.421], [3.26, 8.761, 6.01], [0.353, 7.808, 13.02], [5.09, 1.649, 5.177], [9.194, 1.832, 6.219], [2.935, 1.681, 9.857], [3.637, 7.954, 12.106], [9.324, 9.931, 8.372], [0.285, 5.913, 10.885], [3.969, 6.852, 8.876], [2.619, 8.9, 7.488], [6.53, 4.688, 8.194], [1.229, 2.015, 11.958], [6.19, 4.648, 11.223], [3.077, 2.262, 8.321], [6.088, 8.315, 7.14], [6.265, 6.781, 6.65], [10.444, 7.035, 9.675], [3.086, 6.484, 11.728], [3.602, 1.123, 5.663], [5.004, 4.772, 12.355], [8.343, 5.433, 6.35], [1.749, 6.509, 7.85], [9.172, 1.89, 12.49], [10.535, 10.175, 12.04], [5.746, 3.326, 8.571], [8.908, 0.872, 9.064], [5.26, 7.336, 9.79], [5.972, 8.356, 8.772], [3.092, 10.142, 5.16], [4.138, 3.494, 8.421], [7.082, 4.89, 17.886], [1.109, 8.382, 21.564], [1.158, 10.133, 23.519], [3.951, 5.026, 16.336], [2.523, 10.131, 22.044], [3.458, 9.974, 15.973], [0.742, 10.206, 18.138], [7.772, 3.124, 22.063], [8.553, 6.55, 18.16], [6.361, 1.379, 21.574], [3.717, 3.287, 17.632], [2.309, 3.164, 19.95], [10.364, 4.875, 23.155], [9.941, 7.795, 18.793], [9.216, 10.129, 23.585], [6.109, 4.596, 19.528], [8.724, 5.806, 16.343], [8.884, 4.874, 21.776], [4.338, 5.092, 18.864], [7.772, 6.625, 22.062], [3.959, 10.129, 23.579], [9.218, 6.629, 23.584], [2.523, 3.13, 22.042], [7.615, 10.152, 20.018], [1.103, 8.424, 19.446], [5.626, 10.362, 18.52], [10.576, 2.749, 18.685], [7.775, 10.126, 22.058], [4.623, 7.937, 19.008], [2.378, 10.067, 20.002], [6.402, 3.125, 23.535], [6.357, 4.874, 21.576], [2.522, 6.631, 22.044], [3.638, 8.382, 21.76], [2.006, 6.559, 19.848], [8.887, 8.376, 21.771], [10.362, 8.377, 23.154], [1.054, 4.677, 19.434], [5.211, 2.779, 19.071], [6.358, 8.37, 21.576], [9.217, 3.124, 23.588], [10.364, 1.378, 23.153], [6.403, 6.623, 23.535], [3.546, 6.556, 17.761], [1.107, 4.88, 21.563], [1.338, 1.341, 19.271], [7.502, 1.879, 17.645], [10.604, 4.452, 14.801], [1.159, 3.13, 23.52], [6.723, 1.571, 15.795], [7.665, 3.162, 19.928], [5.105, 4.878, 23.157], [6.402, 10.127, 23.526], [1.977, 4.752, 15.478], [2.919, 1.46, 18.111], [3.641, 1.379, 21.758], [2.285, 8.183, 17.837], [5.106, 8.378, 23.157], [7.269, 6.669, 19.83], [7.488, 8.31, 17.594], [6.421, 8.58, 19.387], [3.636, 4.883, 21.761], [1.158, 6.629, 23.521], [6.659, 1.382, 19.381], [1.112, 1.384, 21.563], [5.107, 1.377, 23.155], [9.557, 8.474, 15.857], [5.52, 10.881, 14.54], [8.889, 1.377, 21.768], [5.022, 8.912, 15.075], [3.96, 3.13, 23.571], [3.96, 6.632, 23.576], [3.635, 9.92, 18.142], [1.963, 4.844, 17.68], [9.68, 5.116, 18.962], [9.014, 3.729, 13.437], [8.81, 3.522, 17.766], [2.815, 4.783, 13.713], [1.407, 9.965, 14.31], [7.672, 3.05, 14.952], [6.476, 1.172, 11.873], [1.458, 6.826, 15.686], [2.436, 2.827, 15.873], [4.688, 7.54, 16.428], [4.946, 2.375, 16.252], [3.463, 1.336, 14.774], [10.024, 6.558, 14.915], [6.136, 5.458, 15.135], [9.106, 6.024, 13.025], [1.137, 9.043, 16.213], [4.378, 7.945, 13.535]]}, "run_times": ["melt and quench of 2 cells with the learned potential PET-MAD, 64 runs (163 atoms): 3,443 to 9,035 s each on 4 vCPUs (AMD EPYC, Intel Xeon).", "r²SCAN relaxation in VASP, 128 runs (163 atoms): 1,469 to 5,126 s each on 16 vCPUs (AMD EPYC, Intel Xeon).", "HSE06 single point in VASP, 4 runs (163 atoms): 1,320 to 2,649 s each on 16 vCPUs (AMD EPYC, Intel Xeon)."]}